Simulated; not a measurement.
{"material": "amorphous Ge₃₂Sb₃₂Se₃₆", "family": "infrared chalcogenide glasses", "design": {"base": "Ge", "second": "Se", "second_percent": 36, "third": "Sb", "third_percent": 32, "fourth": null, "fourth_percent": 0}, "nominal_atomic_percent": {"Ge": 32.0, "Sb": 32.0, "Se": 36.0}, "method": "One cell of this glass, which learned potentials quenched from the melt and DFT then relaxed. One cell's values scatter about the glass's. The melts were cooled under a load, which was chosen to bring six trial glasses near their measured densities. So fast a quench leaves more disorder than a real glass has, and the composition may really crystallise or unmix. The cells were relaxed in r²SCAN+rVV10 at one k-point, without spin, first by VASP and then more tightly by our DFT code, which moved this cell's atoms by up to 1.68 Å. The density, the neighbours, the spectrum and HSE06's levels are our DFT code's, of the cells as it left them. The moduli, the formation energy and any dielectric constant are VASP's, of the cells as VASP had left them. A cell counts as relaxed if no force is over 0.15 eV/Å. A learned potential proposes how the ions follow a strain or a field, and directions in which it slides are pinned. That can leave one cell's modulus a fifth too high. The moduli are Voigt's averages, an upper bound. Neighbours are counted within 0.4 Å of the sum of their covalent radii but not across four-membered rings, and their means are over the atoms. The mean bond length averages each kind of bond's median. The formation energy is from the elements' crystals and molecules, whose runs had their own cutoff and k-meshes, with no correction. The electrons' responses are plain r²SCAN's. The spectrum is our DFT code's, of independent electrons on a 2×2×2 mesh, with the empty bands raised by HSE06's shift. Tauc's line is fitted where α is 100,000 to 400,000 per cm. The index is at 1550 nm, from that spectrum alone. The index leaves out the defects' absorption, below the Tauc gap or under 0.25 eV in r²SCAN. A nearly gapless cell's index can be a fifth from the others'. In plain r²SCAN this cell's gap is 0.55 eV at Γ, but 0.41 eV on the spectrum's mesh, so a gap at Γ overstates its band gap.", "check_against_measurements": {"summary": "Against measurements on chalcogenide films and glasses, this method's mean error, and its root-mean-square error in a change, were: density 3% low and 4% (32 cases, and 1 with no value); Young's modulus 14% low and 20% (32 cases); index 7% high and 11% (18 cases); dielectric constant κ 4% high and 24% (8 cases, and 2 with no value); Tauc gap 22% low and 29% (27 cases). Over amorphous materials of all sorts, they were 1% high and 2% for 50 bond lengths, and 1% high and 13% for 53 coordination numbers. Between like materials the Tauc gap did no better than predicting no change. There were too few cases to judge dielectric constant κ. No formation energy or thermal conductivity was compared. The check didn't have our DFT code's relaxation, spectra and levels, so the errors with those are untested.", "properties": {"density": {"bar": "met", "least_change_taken_as_resolved": "10%"}, "Young's modulus": {"bar": "missed, with an error in a change of 20%, against a bar of 13% and 44% for predicting no change", "least_change_taken_as_resolved": "22%"}, "refractive index": {"bar": "missed, with an error in a change of 11%, against a bar of 3.5% and 22% for predicting no change", "least_change_taken_as_resolved": "13%"}, "mean bond length": {"bar": "missed, with an error in a change of 2.7% among films, against a bar of 2% and 22% for predicting no change", "least_change_taken_as_resolved": "4%"}, "mean coordination number": {"bar": "missed, with an error in a change of 13% (15% among films), against a bar of 10% and 69% for predicting no change", "least_change_taken_as_resolved": "17%"}}, "failed": {"Tauc gap, between like materials": "an error in a change of 29%, against a bar of 9% and 24% for predicting no change"}}, "atoms_in_the_cell": {"Ge": 32, "Sb": 32, "Se": 36}, "density_g_per_cm3": 5.187, "youngs_modulus_gpa": null, "mean_coordination": 3.02, "mean_bond_length_angstrom": 2.597, "formation_energy_ev_per_atom": -0.021, "refractive_index": 4.192, "tauc_gap_ev": 0.637, "bulk_modulus_gpa": null, "shear_modulus_gpa": null, "hse06_gap_between_levels_at_gamma_ev": 0.812, "failures": ["It gave no response to a field. As VASP had left it, its gap in r²SCAN is under 0.25 eV on the spectrum's finer mesh, which is too narrow for a finite field, and its response is left out."], "structure_from_the_learned_potential": {"cubic_cell_side_angstrom": 14.136, "positions_angstrom": {"Ge": [[6.156, 9.323, 5.991], [9.728, 1.172, 7.736], [1.182, 1.675, 12.658], [1.122, 11.774, 13.811], [7.844, 9.666, 13.534], [0.005, 1.127, 7.106], [11.314, 1.0, 1.191], [2.811, 3.344, 11.91], [9.708, 11.227, 13.192], [10.56, 10.817, 10.942], [13.45, 9.944, 13.298], [13.875, 6.974, 4.399], [6.108, 10.616, 9.638], [5.946, 2.383, 7.522], [5.22, 7.356, 3.421], [6.152, 6.829, 10.605], [3.118, 5.558, 12.976], [3.286, 14.043, 9.355], [14.022, 6.319, 13.862], [2.364, 3.528, 9.502], [6.948, 5.807, 6.583], [9.061, 1.484, 2.13], [12.43, 3.139, 1.465], [3.565, 1.995, 8.086], [1.031, 6.397, 7.703], [3.32, 5.324, 1.248], [4.119, 12.803, 7.332], [9.88, 12.325, 9.127], [13.777, 7.471, 1.963], [5.341, 2.353, 0.167], [9.459, 8.758, 10.199], [12.34, 2.196, 5.687]], "Sb": [[11.267, 3.033, 11.548], [2.16, 12.402, 5.48], [5.802, 4.55, 1.749], [13.08, 7.423, 10.088], [10.884, 0.072, 4.995], [13.569, 3.656, 13.265], [10.443, 7.784, 5.824], [0.804, 14.084, 10.548], [0.688, 0.623, 3.353], [3.974, 9.452, 13.036], [7.655, 14.009, 3.739], [4.904, 14.047, 11.466], [11.566, 0.411, 12.732], [14.128, 10.129, 2.287], [1.667, 0.166, 0.62], [10.461, 4.881, 1.481], [13.907, 9.56, 5.134], [13.918, 3.379, 3.67], [7.335, 13.442, 9.728], [0.111, 12.607, 7.615], [7.361, 3.944, 9.132], [7.923, 1.893, 13.967], [11.138, 7.865, 1.427], [9.157, 4.317, 13.077], [9.809, 10.941, 6.907], [6.6, 13.95, 6.979], [8.86, 13.666, 12.561], [12.44, 13.315, 2.708], [7.908, 10.052, 3.324], [4.248, 3.285, 3.837], [4.526, 14.017, 0.798], [4.743, 0.42, 3.604]], "Se": [[8.163, 7.766, 11.996], [2.979, 5.754, 8.916], [2.642, 11.423, 11.937], [5.408, 6.159, 12.839], [12.899, 10.551, 10.924], [4.861, 7.134, 6.001], [10.948, 9.362, 3.811], [8.57, 1.785, 10.03], [10.85, 3.266, 7.235], [6.496, 3.531, 5.472], [2.158, 1.728, 6.147], [11.929, 5.747, 4.963], [7.64, 8.332, 1.344], [2.084, 3.389, 1.783], [9.175, 3.555, 3.287], [8.257, 6.851, 4.715], [5.128, 2.619, 11.806], [2.335, 9.779, 5.477], [2.393, 10.804, 1.51], [4.577, 8.765, 10.519], [0.45, 8.625, 8.252], [0.123, 2.25, 9.36], [10.619, 6.974, 9.226], [12.155, 12.139, 5.967], [13.374, 5.21, 8.648], [2.937, 7.309, 2.452], [11.463, 14.09, 9.085], [4.54, 10.465, 7.737], [5.206, 9.92, 3.695], [8.031, 12.233, 1.879], [11.5, 10.765, 0.51], [1.519, 7.191, 12.262], [1.59, 5.9, 5.468], [11.861, 6.891, 13.012], [6.004, 11.09, 13.194], [7.872, 9.254, 8.467]]}}, "structure_relaxed_by_dft": {"cubic_cell_side_angstrom": 14.263, "positions_angstrom": {"Ge": [[6.265, 9.348, 5.861], [10.061, 1.598, 8.394], [1.527, 1.178, 12.419], [1.0, 11.998, 14.066], [7.848, 9.618, 13.398], [0.404, 1.119, 7.011], [11.474, 0.882, 1.332], [2.875, 3.276, 12.084], [9.703, 11.168, 13.099], [10.429, 10.82, 10.825], [13.452, 10.144, 13.256], [13.861, 7.095, 4.611], [6.234, 10.485, 9.48], [6.327, 2.663, 7.71], [5.098, 7.367, 3.391], [5.919, 6.905, 10.541], [3.099, 5.557, 13.085], [3.781, 13.764, 9.197], [13.972, 6.197, 14.097], [2.651, 3.356, 9.625], [6.905, 5.857, 6.477], [9.157, 1.489, 2.144], [12.601, 3.057, 1.658], [4.0, 1.785, 8.31], [1.086, 6.37, 8.005], [3.339, 5.38, 1.237], [4.677, 12.869, 6.926], [9.539, 12.734, 9.511], [13.766, 7.328, 2.098], [5.47, 2.427, 0.205], [9.426, 8.701, 10.014], [12.62, 2.05, 5.832]], "Sb": [[11.557, 3.191, 12.079], [2.394, 12.325, 5.481], [5.824, 4.643, 1.786], [13.266, 7.622, 10.356], [11.001, 0.088, 4.87], [13.935, 3.54, 13.681], [10.296, 7.949, 5.829], [1.153, 13.722, 9.781], [0.817, 0.55, 3.419], [4.026, 9.612, 12.919], [7.734, 13.996, 3.619], [4.122, 14.079, 11.896], [11.637, 0.409, 12.956], [14.161, 9.98, 2.16], [1.831, 0.218, 0.661], [10.671, 4.863, 1.842], [13.993, 9.768, 5.055], [14.084, 3.255, 3.814], [7.654, 14.193, 10.744], [0.159, 12.741, 7.246], [7.658, 4.654, 8.852], [8.107, 2.219, 14.09], [11.141, 7.874, 1.565], [9.492, 4.632, 13.504], [8.457, 12.291, 7.117], [8.143, 0.86, 6.693], [8.894, 13.774, 13.284], [12.711, 13.314, 2.849], [7.675, 10.154, 3.022], [4.219, 3.336, 3.802], [4.672, 14.169, 0.88], [4.851, 0.476, 3.669]], "Se": [[8.138, 7.744, 11.867], [3.228, 5.478, 8.669], [2.52, 11.672, 12.069], [5.322, 6.367, 12.917], [12.8, 10.842, 10.899], [4.868, 7.212, 5.993], [10.94, 9.419, 3.823], [8.8, 2.298, 10.358], [11.369, 3.335, 7.458], [6.464, 3.644, 5.486], [2.648, 1.773, 6.287], [11.921, 5.96, 5.408], [7.44, 8.37, 1.098], [2.2, 3.382, 1.842], [9.31, 3.452, 3.508], [8.256, 6.819, 4.652], [5.241, 2.635, 11.992], [2.247, 9.699, 5.62], [2.264, 10.734, 1.466], [4.33, 8.998, 10.385], [0.568, 8.631, 8.452], [0.461, 2.092, 9.33], [10.908, 7.05, 9.267], [10.914, 12.141, 6.209], [13.77, 5.239, 9.343], [2.802, 7.274, 2.54], [11.454, 14.165, 9.318], [4.715, 10.47, 7.503], [5.101, 9.93, 3.59], [7.587, 12.312, 1.593], [11.455, 10.7, 0.356], [1.418, 7.198, 12.625], [1.37, 5.888, 5.695], [11.941, 7.021, 13.183], [6.105, 11.162, 12.917], [7.701, 8.705, 8.386]]}}, "structure_as_vasp_had_left_it": {"cubic_cell_side_angstrom": 14.273, "positions_angstrom": {"Ge": [[6.231, 9.23, 5.955], [10.031, 1.139, 7.814], [0.959, 1.615, 12.631], [1.01, 12.021, 14.072], [7.877, 9.703, 13.56], [0.173, 1.022, 7.137], [11.411, 1.042, 1.179], [2.752, 3.276, 12.024], [9.762, 11.23, 13.167], [10.641, 10.729, 10.977], [13.501, 10.044, 13.459], [13.899, 7.093, 4.557], [6.153, 10.644, 9.763], [6.188, 2.326, 7.511], [5.075, 7.419, 3.378], [6.019, 6.938, 10.61], [3.124, 5.521, 13.045], [3.733, 14.061, 9.379], [14.085, 6.44, 14.063], [2.508, 3.416, 9.574], [6.816, 5.802, 6.605], [9.088, 1.598, 1.932], [12.588, 3.144, 1.658], [3.818, 1.92, 8.17], [1.049, 6.386, 7.871], [3.343, 5.434, 1.207], [4.482, 12.852, 7.336], [10.0, 12.322, 9.236], [13.87, 7.533, 2.094], [5.492, 2.538, 0.204], [9.471, 8.714, 10.202], [12.62, 2.101, 5.736]], "Sb": [[11.513, 3.266, 11.905], [2.3, 12.533, 5.718], [5.83, 4.742, 1.842], [13.209, 7.463, 10.256], [11.004, 0.16, 4.793], [13.786, 3.768, 13.646], [10.329, 7.883, 5.916], [1.253, 13.927, 10.288], [0.824, 0.531, 3.245], [3.901, 9.54, 13.13], [7.7, 14.249, 3.653], [5.154, 14.252, 11.635], [11.565, 0.484, 12.842], [14.12, 10.203, 2.379], [1.85, 0.265, 0.509], [10.677, 4.975, 1.733], [13.979, 9.73, 5.257], [14.206, 3.27, 3.758], [7.82, 13.846, 10.244], [0.184, 12.689, 7.771], [7.431, 4.067, 9.084], [8.089, 2.295, 13.839], [11.19, 7.963, 1.581], [9.497, 4.724, 13.381], [9.632, 11.221, 6.873], [6.921, 14.022, 6.992], [8.818, 13.768, 13.086], [12.63, 13.479, 2.656], [7.77, 10.311, 3.196], [4.242, 3.375, 3.84], [4.709, 14.27, 0.748], [4.779, 0.515, 3.575]], "Se": [[8.12, 7.81, 12.027], [3.127, 5.585, 8.766], [2.598, 11.628, 12.211], [5.387, 6.222, 12.896], [13.004, 10.608, 11.057], [4.742, 7.175, 5.94], [10.904, 9.417, 3.919], [8.892, 2.015, 9.986], [11.265, 3.18, 7.379], [6.537, 3.553, 5.444], [2.37, 1.626, 6.254], [11.939, 5.899, 5.196], [7.673, 8.473, 1.305], [2.195, 3.452, 1.805], [9.213, 3.561, 3.307], [8.15, 6.92, 4.78], [5.163, 2.682, 11.915], [2.26, 9.877, 5.676], [2.21, 11.003, 1.695], [4.403, 8.93, 10.588], [0.5, 8.624, 8.421], [0.327, 2.103, 9.395], [10.758, 6.971, 9.311], [11.829, 12.297, 5.979], [13.609, 5.197, 8.957], [2.817, 7.445, 2.33], [11.573, 14.102, 9.354], [4.69, 10.499, 7.752], [5.165, 9.97, 3.699], [7.669, 12.449, 1.714], [11.479, 10.788, 0.463], [1.516, 7.19, 12.423], [1.433, 5.901, 5.587], [12.028, 7.272, 13.187], [5.997, 11.102, 13.277], [7.77, 9.105, 8.577]]}}, "electronic_dielectric_constant": null, "notes_on_the_results": {"why_null": "Values of youngs_modulus_gpa, bulk_modulus_gpa and shear_modulus_gpa that aren't known to be sound are left out."}, "run_times": ["melt and quench on a learned NEP in LAMMPS, and an anneal on PET-MAD-S 1.6, 6 runs (100 atoms): 1,137 to 1,495 s each on 4 vCPUs (AMD EPYC).", "r²SCAN+rVV10 relaxation in our DFT code, 6 runs (100 atoms): 75 to 372 s each on 8 vCPUs (AMD EPYC, Intel Xeon).", "r²SCAN optical spectrum and HSE06 levels in our DFT code, 6 runs (100 atoms): 114 to 236 s each on 16 vCPUs (AMD EPYC, Intel Xeon)."]}